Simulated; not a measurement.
{"formula": "C14H26N4", "space_group": "P-1", "property": "electric field gradients and quadrupole couplings", "method": {"name": "r²SCAN+rVV10", "program": "dft", "known_error": "In our tests on 74 crystals, 83 quadrupole couplings of various elements lay typically 10% from the measured ones, and within 25% four times in five, though small ones can be far off."}, "notes": ["The gradients are for atoms at rest. Vzz is the tensor's principal value of largest size. A coupling is the size of eQVzz/h, for the isotope's tabulated quadrupole moment Q (Stone, IAEA, INDC(NDS)-0833, 2021). A site's number counts its element's sites in the structure's order.", "Our tests had no ²H, and no ¹⁴N in a molecule. Where water or a CH₃, NH₃ or NH₄ group turns, a measured coupling is an average, and can be far smaller.", "The remaining notes are on the crystal's structure and ground state.", "In a crystal of molecules, the gap in r²SCAN+rVV10 was typically 35 to 45% narrower than by G₀W₀ in our tests."], "caution": "Some of these results are doubtful; see the notes after them.", "structure": {"cell": {"a": 4.707, "b": 6.045, "c": 12.365, "alpha": 84.11, "beta": 89.38, "gamma": 74.92}, "sites": [["C", "2i", 0.0374, 0.4154, 0.3626], ["C", "2i", 0.0847, 0.4948, 0.2441], ["C", "2i", 0.1255, 0.1488, 0.138], ["C", "2i", 0.2418, 0.1835, 0.405], ["C", "2i", 0.245, 0.986, 0.3369], ["C", "2i", 0.36, 0.0191, 0.2214], ["C", "2i", 0.3707, 0.5723, 0.9723], ["H", "2i", 0.0355, 0.9526, 0.8689], ["H", "2i", 0.0228, 0.9607, 0.3326], ["H", "2i", 0.0701, 0.5465, 0.4125], ["H", "2i", 0.0321, 0.3245, 0.7742], ["H", "2i", 0.1934, 0.5888, 0.6287], ["H", "2i", 0.1835, 0.1369, 0.4887], ["H", "2i", 0.2221, 0.1654, 0.0569], ["H", "2i", 0.3182, 0.4812, 0.2293], ["H", "2i", 0.276, 0.7399, 1.0013], ["H", "2i", 0.3835, 0.827, 0.3793], ["H", "2i", 0.4671, 0.2024, 0.4093], ["H", "2i", 0.4581, 0.852, 0.1919], ["H", "2i", 0.537, 0.1062, 0.2228], ["N", "2i", 0.0321, 0.6259, 0.8333], ["N", "2i", 0.2641, 0.4963, 0.8915]], "relaxed_in": "r²SCAN+rVV10", "starting_structure": "a measured one from the Crystallography Open Database"}, "values": {"sites": {"C1": {"Vzz_1e21_V_per_m2": -0.38, "asymmetry": 0.39}, "C2": {"Vzz_1e21_V_per_m2": 2.94, "asymmetry": 0.34}, "C3": {"Vzz_1e21_V_per_m2": 2.52, "asymmetry": 0.12}, "C4": {"Vzz_1e21_V_per_m2": -0.33, "asymmetry": 0.22}, "C5": {"Vzz_1e21_V_per_m2": -0.37, "asymmetry": 0.64}, "C6": {"Vzz_1e21_V_per_m2": -0.97, "asymmetry": 0.6}, "C7": {"Vzz_1e21_V_per_m2": -1.03, "asymmetry": 0.96}, "H1": {"Vzz_1e21_V_per_m2": 2.59, "asymmetry": 0.05, "isotope": "2H", "quadrupole_coupling_size_MHz": 0.179, "highest_NQR_line_MHz": 0.136}, "H2": {"Vzz_1e21_V_per_m2": 2.71, "asymmetry": 0.02, "isotope": "2H", "quadrupole_coupling_size_MHz": 0.187, "highest_NQR_line_MHz": 0.142}, "H3": {"Vzz_1e21_V_per_m2": 2.75, "asymmetry": 0.02, "isotope": "2H", "quadrupole_coupling_size_MHz": 0.19, "highest_NQR_line_MHz": 0.143}, "H4": {"Vzz_1e21_V_per_m2": 2.76, "asymmetry": 0.06, "isotope": "2H", "quadrupole_coupling_size_MHz": 0.191, "highest_NQR_line_MHz": 0.146}, "H5": {"Vzz_1e21_V_per_m2": 2.72, "asymmetry": 0.02, "isotope": "2H", "quadrupole_coupling_size_MHz": 0.188, "highest_NQR_line_MHz": 0.142}, "H6": {"Vzz_1e21_V_per_m2": 2.75, "asymmetry": 0.02, "isotope": "2H", "quadrupole_coupling_size_MHz": 0.19, "highest_NQR_line_MHz": 0.143}, "H7": {"Vzz_1e21_V_per_m2": 2.55, "asymmetry": 0.04, "isotope": "2H", "quadrupole_coupling_size_MHz": 0.176, "highest_NQR_line_MHz": 0.134}, "H8": {"Vzz_1e21_V_per_m2": 2.62, "asymmetry": 0.06, "isotope": "2H", "quadrupole_coupling_size_MHz": 0.181, "highest_NQR_line_MHz": 0.138}, "H9": {"Vzz_1e21_V_per_m2": 2.79, "asymmetry": 0.1, "isotope": "2H", "quadrupole_coupling_size_MHz": 0.193, "highest_NQR_line_MHz": 0.15}, "H10": {"Vzz_1e21_V_per_m2": 2.73, "asymmetry": 0.02, "isotope": "2H", "quadrupole_coupling_size_MHz": 0.189, "highest_NQR_line_MHz": 0.143}, "H11": {"Vzz_1e21_V_per_m2": 2.71, "asymmetry": 0.02, "isotope": "2H", "quadrupole_coupling_size_MHz": 0.187, "highest_NQR_line_MHz": 0.142}, "H12": {"Vzz_1e21_V_per_m2": 2.59, "asymmetry": 0.03, "isotope": "2H", "quadrupole_coupling_size_MHz": 0.179, "highest_NQR_line_MHz": 0.136}, "H13": {"Vzz_1e21_V_per_m2": 2.71, "asymmetry": 0.02, "isotope": "2H", "quadrupole_coupling_size_MHz": 0.187, "highest_NQR_line_MHz": 0.142}, "N1": {"Vzz_1e21_V_per_m2": -11.9, "asymmetry": 0.29, "Vzz_axis": "at 87° to its shortest bond (to N)", "isotope": "14N", "quadrupole_coupling_size_MHz": 5.87, "highest_NQR_line_MHz": 4.83}, "N2": {"Vzz_1e21_V_per_m2": -10.3, "asymmetry": 0.27, "Vzz_axis": "at 46° to its shortest bond (to C)", "isotope": "14N", "quadrupole_coupling_size_MHz": 5.1, "highest_NQR_line_MHz": 4.17}}}, "ground_state": {"method": "r²SCAN+rVV10", "program": "dft", "energy_above_hull_meV_per_atom": 160, "magnetic_order": "none"}, "notes_on_the_results": {"notes": ["By Löwdin's projections, N1's p orbital along the axis of Vzz holds 1.63 electrons, and the two across it 1.11 each on average; N2's p orbital along the axis of Vzz holds 1.58 electrons, and the two across it 1.11 each on average. These counts move charge from anions to cations, so they compare only between sites with like neighbours, and to about 0.03 electron. In our tests such counts followed large changes of a gradient, but not always those of about 10%.", "Where the asymmetry is near 1, Vzz's sign and axis say little.", "The remaining notes are on the crystal's structure and ground state.", "Its volume ends 6% smaller than in the measured structure from which it began. The calculation leaves out thermal and zero-point expansion."]}, "run_times": {"this_property": ["r²SCAN+rVV10 single point with electric field gradients (44 atoms, 140 k-points): 12 s on 16 vCPUs (AMD EPYC).", "r²SCAN+rVV10 single point (44 atoms, 140 k-points): 25 s on 16 vCPUs (Intel Xeon).", "Together these used 9.9 vCPU-minutes."]}}